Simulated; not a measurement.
{"formula": "In3Sn2", "space_group": "Immm", "property": "optical response and colour of a metal", "method": {"name": "r²SCAN", "program": "dft", "known_error": "In our tests on 21 metals, its reflectance near 633 nm missed the measured one by 4 percentage points in the median, but by 19 to 28 in copper, TiN and AuAl₂, and in an earlier test by 38 in VN."}, "notes": ["The spectrum is that of independent particles, without local fields or spin–orbit coupling. The free electrons' damping isn't calculated, but taken as 0.1 eV. The transitions between bands are smeared by 0.1 eV, and their lifetimes, which would smooth peaks and dips, are left out.", "A reflectance is a flat surface's at normal incidence, and the colour is that of its mirror reflection in daylight. They and ε are means over polarisations. The film is free-standing and has that mean ε, and the sunlight is AM1.5G. The sphere is far smaller than the wavelength, and a value for a range is a mean over photon energy. The dip is the lowest clear local minimum from 390 to 750 nm, and its place is only rough.", "The lowest plasmon is taken as the first energy at which ε₁ rises through zero with an ε₂ under 2, or under 5 if that zero is sharp. The strongest peak of energy loss can lie far higher. Over 8 eV ε₁ often grazes zero, so the plasmon can be many eV wide, and another zero could have counted. Its energy hasn't been tested against measurement.", "The remaining notes are on the crystal's structure and ground state.", "r²SCAN puts grey tin, the reference for Sn, about 0.1 eV per atom too far below white tin, the metal (against the real difference in Mehl et al., arXiv:2010.07168). So a metal's formation energy can be about 0.1 eV too high for each Sn atom, as our fit to measured intermetallics also finds, with a wide scatter. That changes its energy above the hull only where elemental Sn is a competing phase."], "values": {"unscreened_plasma_energy_of_free_electrons_eV": 9.7, "least_unscreened_plasma_energy_over_polarisations_eV": 9.41, "polarisation_of_plasmon_and_onset": "none, as they are those of the mean ε", "lowest_plasmon_eV": 12.1, "interband_onset_eV": null, "reflectance_percent": {"450 nm": 88, "550 nm": 84, "633 nm": 84, "650 nm": 85}, "permittivity_at_633_nm": {"ε1": -36, "ε2": 23}, "dip_in_reflectance": {"wavelength_nm": 580, "reflectance_percent": 83}, "interband_ε2": {"0.5 eV": 71, "0.75 eV": 43, "1 eV": 40, "1.25 eV": 39, "1.5 eV": 37, "2 eV": 22, "3 eV": 6.3, "5 eV": 1.3}, "plasmonic_quality_−ε1/ε2_at_633_nm": 1.5, "colour_CIELAB": {"L*": 94, "a*": 0, "b*": -2, "C*": 2}, "sunlight_absorbed_by_an_opaque_piece_percent": 13, "daylight_through_a_10_nm_film_percent": 11, "width_of_hyperbolic_range_eV": 0.0, "absorption_of_a_small_sphere_in_water_um2_per_um3": {"400 to 700 nm": 4.5, "700 to 1350 nm": 1.4}, "mean_interband_ε2_from_800_to_2500_nm": 42}, "structure": {"cell": {"a": 3.207, "b": 5.271, "c": 15.901}, "sites": [["In", "2a", 0, 0, 0], ["In", "4i", 0, 0, 0.1966], ["Sn", "4i", 0, 0, 0.3978]], "relaxed_in": "r²SCAN", "starting_structure": "a calculated one from the Alexandria database"}, "ground_state": {"method": "r²SCAN", "program": "dft", "energy_above_hull_meV_per_atom": 101, "magnetic_order": "none"}, "notes_on_the_results": {"notes": ["The free electrons' plasma energy is 9.70 eV (9.9 along a, 9.4 along b and 9.8 along c). With the transitions between bands, the lowest plasmon lies at 12.10 eV, where the mean ε₁ rises through zero and ε₂, with the free electrons' part, is 0.13.", "The mean ε₂ of the transitions between bands is already over 1 at 0.3 eV, the lowest energy that is looked at, so no onset is given. A clear window, in which it stays under 1 just above the plasmon, is looked for only where the plasmon lies under 5 eV.", "The absorption of a small sphere of it in water has no strong, clear peak between 0.5 and 5 eV, but rises to 61 μm² per μm³ by 5 eV. The sphere's plasmon needs ε₁ near −3.5 and a small ε₂."]}, "run_times": {"this_property": ["r²SCAN single point with independent-particle optics (5 atoms, 480 k-points, 38 empty bands): 23 min on 4 vCPUs (Intel Xeon)."]}}